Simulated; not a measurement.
{"formula": "Sc5MnCo6", "space_group": "Immm", "property": "orbital make-up of the electronic states", "method": {"name": "r²SCAN, with Löwdin's projections of the states", "program": "our DFT code", "known_error": "In our tests on 61 crystals, our DFT code and VASP agreed within 0.05 eV on a centre and 1 point on a share nine times in ten, but another choice of orbitals often changes a share by 10 to 60% of itself, and typically moves a centre by 0.1 eV, or by 0.3 for an early metal's d and 0.7 for a metal's p."}, "notes": ["Our DFT code projects the states on free atoms' orbitals, made orthogonal by Löwdin's method, and our own script averages over energy, so counts and shares are approximate.", "A shell's centre is the mean energy of the middle 80% of its filled states, over all its element's atoms, and its marks are the means around their 10% and 90% points. Its count includes its share of the bonds, so a formally empty shell has one too.", "Energies are from the Fermi level, and states are counted down to −12 eV, or −17 for Sc 3d. A shell may have gaps between its marks, so its centre is a mean and needn't be a level. Weight in a distant band can pull a mark far out, and the centre too.", "Densities of states are of both spins, and are converged to about 5%, except beside narrow peaks and in dips. Those at the Fermi level are averaged over about 0.1 eV, so beside a steep edge they take in its tail.", "The rest of the states lies in shells that aren't named, such as most elements' outer s, or in no orbital, as between the atoms. Most metals' empty p shells aren't projected on, so their neighbours' counts and shares take in part of that weight.", "The d shell of Sc is wide enough to take in part of the neighbours' states, so its weight in the filled states and at the Fermi level can be too high.", "The remaining notes are on the crystal's structure and ground state.", "r²SCAN puts the magnetic metals Cr, Fe and Co too low in energy beside many of their compounds, so one that has been made can seem unstable, most of all where that element is among its competing phases.", "r²SCAN can give a metal moments that are too large, or that the real one lacks, and can choose the wrong order."], "structure": {"cell": {"a": 4.35, "b": 6.194, "c": 13.085}, "sites": [["Sc", "2a", 0, 0, 0], ["Sc", "4i", 0, 0, 0.3393], ["Sc", "4j", 0.5, 0, 0.1685], ["Mn", "2d", 0.5, 0, 0.5], ["Co", "4h", 0, 0.2414, 0.5], ["Co", "8l", 0, 0.2561, 0.162]], "relaxed_in": "r²SCAN", "starting_structure": "a calculated one from the Alexandria database"}, "values": {"filled_shells": {"Sc 3d": {"electrons_per_atom": 2.0, "centre_eV": -1.68, "lower_mark_eV": -3.3, "upper_mark_eV": -0.5}, "Mn 3d": {"electrons_per_atom": 5.7, "centre_eV": -2.15, "lower_mark_eV": -3.5, "upper_mark_eV": -0.7}, "Co 3d": {"electrons_per_atom": 7.9, "centre_eV": -1.48, "lower_mark_eV": -2.7, "upper_mark_eV": -0.6}}, "states_at_the_fermi_level_per_eV_per_atom": 0.41, "mean_states_per_eV_per_atom_in_ranges_from_the_fermi_level": {"−1.5 to 0 eV": 1.99, "−0.3 to 0 eV": 0.59, "0 to 0.3 eV": 0.35, "0 to 1.5 eV": 0.33}, "shares_at_the_fermi_level_percent": {"Co 3d": 31, "Sc 3d": 25, "Mn 3d": 6, "the rest": 38}, "states_at_the_fermi_level_per_eV_per_atom_of_its_element": {"Sc 3d": 0.25, "Mn 3d": 0.29, "Co 3d": 0.26}}, "ground_state": {"method": "r²SCAN", "program": "our DFT code", "energy_above_hull_meV_per_atom": 48, "magnetic_order": "ferromagnetic"}, "notes_on_the_results": {"notes": ["Within 1.5 eV of the Fermi level the density of states, per eV and atom and averaged over about 0.1 eV, is highest (2.97) at −1.30 eV. It stays above half of that from −2.08 to −0.38 eV, which reaches beyond those 1.5 eV. Within 1.5 eV of the Fermi level it is lowest (0.27) at +0.85 eV."]}, "run_times": {"this_property": ["Our DFT code, r²SCAN single point with density of states (12 atoms, 9×9×9 k-mesh, 16×16×16 k-mesh for the density of states, spin-polarised): 2.3 min on 16 vCPUs (AMD EPYC)."]}}